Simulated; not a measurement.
{"formula": "Ti5VSb2", "space_group": "P-4m2", "property": "magnetic ground state among collinear orders", "method": {"name": "r²SCAN", "program": "dft", "known_error": "On metals of V to Ni other than oxides and halides in our tests, it told rightly whether a magnet has a net moment or is an antiferromagnet in 82 of 96, made strong magnets' net moments 14% too large on average, and gave moments to 13 of 22 that have no magnetic order. Its competing phases and elements may have used any of our builds. Put on one zero, their energies agreed within 0.13 meV per atom in nine of ten, but about one magnetic run in fifty ended in another state."}, "notes": ["The moments are spins alone, and a site's is that within a sphere whose radius is about 0.4 of its atom's shortest bond.", "A label such as Ti1 counts that element's sites, in the structure's order.", "The values with spin–orbit coupling rest on a further run, with no atom moved and the spins started along c. All the others leave it out.", "Plain r²SCAN's moments in the antiferromagnetic metals that we tested were about right where the measured ones are large, but 1 to 2 μB too high where those are about 2 μB or less. Plain r²SCAN also gives moments, small or large, to many metals that have no magnetic order."], "caution": "Some of these results are doubtful; see the notes after them.", "structure": {"cell": {"a": 5.15, "c": 5.22}, "sites": [["Ti", "1a", 0, 0, 0], ["Ti", "4k", 0.248, 0.5, 0.2492], ["V", "1d", 0, 0, 0.5], ["Sb", "2g", 0, 0.5, 0.7495]], "relaxed_in": "r²SCAN", "starting_structure": "a calculated one from the Open Quantum Materials Database"}, "values": {"magnetic_order": "antiferromagnetic", "kind_of_order_is_decided_in_this_method": true, "net_moment_μB_per_formula_unit": 0.0, "site_moments_μB": {"Ti1": [0.73, -0.73], "V": [1.7, -1.7]}, "with_spin_orbit": {"sizes_of_spin_moments_μB": {"Ti": {"from": 0.0, "to": 0.73}, "V": 1.7}, "net_spin_moment_μB_per_formula_unit": 0.01}, "without_it_on_the_same_k_points": {"sizes_of_spin_moments_μB": {"Ti": {"from": 0.05, "to": 0.73}, "V": 1.7}, "net_spin_moment_μB_per_formula_unit": 0.28}, "list_of_orders": [{"order": "the ground state's order (spins opposed in all of the Ti1–V pairs at 2.59 Å, none of the other V–V pairs at 5.18 Å and all of the bridged V–V pairs at 5.18 Å)", "energy_meV_per_magnetic_atom": -17.9}, {"order": "parallel spins (0.4 μB on only 4/5 of the Ti)", "energy_meV_per_magnetic_atom": 0}, {"order": "spins opposed in all of the Ti1–V pairs at 2.59 Å, half of the Ti2–Ti2 pairs at 2.59 Å, none of the Ti2–V pairs at 3.18 Å, none of the other V–V pairs at 5.18 Å and half of the bridged V–V pairs at 5.18 Å", "energy_meV_per_magnetic_atom": 27}, {"order": "Ti opposed to V (spins opposed in all of the Ti1–V pairs at 2.59 Å, none of the Ti2–Ti2 pairs at 2.59 Å, all of the Ti2–V pairs at 3.18 Å, none of the other V–V pairs at 5.18 Å and none of the bridged V–V pairs at 5.18 Å) (0.7 μB on Ti and 1.0 μB on V)", "energy_meV_per_magnetic_atom": 89}]}, "ground_state": {"method": "r²SCAN", "program": "dft", "energy_above_hull_meV_per_atom": 26}, "notes_on_the_results": {"notes": ["By their coarse meshes of k-points, the list's energies can be several meV off.", "Spins are opposed in all of the V–V pairs at 5.15 Å and in none at 5.22 Å. The spins form alternating (110) layers, 3.6 Å apart.", "This is the lowest state found from nine collinear starts. The list's distances and energies, per V, are from rougher runs with fewer k-points, on the structure relaxed from parallel spins. With the two compared states relaxed and with the full k-points, this state lies 36 meV per V below parallel spins. The list leaves out further states, from +49 up."]}}